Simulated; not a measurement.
{"formula": "BaCuSb", "space_group": "P-6m2", "property": "Bader charges", "method": {"name": "r²SCAN+rVV10, with Bader's analysis of the density", "program": "our DFT code", "known_error": "In our tests on over 100 crystals, our DFT code's and VASP's mean charges of an element differed by 0.01 e in the median, and by about 0.3 e at most, in perchlorates, where our DFT code's match a calculation with all the electrons."}, "notes": ["A Bader charge is not an oxidation state: in a salt it's usually smaller, and in an alloy it also counts how the atoms share the space.", "Our own script averages the atoms' charges, and gives any maximum of the density on a bond between two like atoms of a non-metal or metalloid to those atoms.", "Electrons between the atoms, as in an electride, count as an atom's unless the density has a maximum there.", "The values leave out spin–orbit coupling."], "caution": "The crystal's structure or ground state is in some doubt; see the notes after the results.", "structure": {"cell": {"a": 4.542, "c": 4.814}, "sites": [["Ba", "1a", 0, 0, 0], ["Cu", "1d", "1/3", "2/3", 0.5], ["Sb", "1f", "2/3", "1/3", 0.5]], "relaxed_in": "r²SCAN+rVV10", "starting_structure": "a calculated one from the Alexandria database"}, "values": {"mean_charges_e": {"Ba": 1.29, "Cu": -0.24, "Sb": -1.05}, "mean_basin_volumes_Å3": {"Ba": 28.2, "Cu": 21.0, "Sb": 36.8}}, "ground_state": {"method": "r²SCAN+rVV10", "program": "our DFT code", "energy_above_hull_meV_per_atom": 10, "magnetic_order": "none"}, "notes_on_the_results": {"notes": ["The remaining notes are on the crystal's structure and ground state.", "The crystal lies 10 meV per atom above another structure of this formula, one from the Materials Project in space group P6_3/mmc.", "The ground state's bands, in r²SCAN+rVV10, touch or overlap only slightly, and that functional can close a real gap."]}, "run_times": {"this_property": ["Our DFT code, r²SCAN+rVV10 single point with Bader charges (3 atoms, 3,150 k-points): 28 s on 4 vCPUs (AMD EPYC)."]}}